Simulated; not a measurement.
{"formula": "MgHfPd2Bi2", "space_group": "I-42d", "property": "Seebeck coefficient against doping and temperature", "of": {"carriers": "electrons"}, "method": {"name": "Boltzmann equation at a constant relaxation time, on r²SCAN's bands with spin–orbit coupling", "program": "The DFT code and BoltzTraP2 26.3.1", "known_error": "In our tests on six undoped semimetals at 300 K, it had the wrong sign in four, and missed the measured coefficients by 9 to 177 μV/K. In later tests with the DFT code on ScAs and WSi₂, whose bands overlap by over 1 eV, it had the right signs, and missed their small coefficients by up to 7 μV/K. In our tests on 18 doped crystals with gaps under 1 eV in r²SCAN, it missed 76 measured coefficients by 24 μV/K in the median, and nine in ten by under 100."}, "notes": ["BoltzTraP2 interpolated the bands from 290 k-points that symmetry leaves distinct, and misses further points near the edges by about 2 meV.", "Each mass is that of one parabolic band with as many electrons and the same conductivity or Seebeck coefficient. Those are of the electrons alone, and count the undoped crystal's own among them.", "The values without an axis are for grains of all orientations side by side.", "While one sign of carrier conducts, the coefficient depends on how the relaxation time changes with energy, and not on its length. The second set of values has scattering in proportion to the density of states, which in doped crystals missed measurements by more, nearly always falling short, and sometimes had the wrong sign. Among undoped semimetals it had the measured sign in CoSi, NbP, NbAs, TaAs and ScAs, but on r²SCAN's bands not in Fe₂VAl.", "Doping only moves the Fermi level in the static crystal's bands, which is crude at 10²¹ per cm³. Phonon drag and polarons are left out, and whether the crystal can be so doped or so heated isn't calculated."], "caution": "Some of these results are doubtful; see the notes after them.", "values": {"net_doping_per_cm3": [1e+18, 1e+19, 1e+20, 1e+21], "seebeck_coefficient_microvolt_per_K": {"300 K": [32, -4, -88, -59], "600 K": [28, 14, -99, -100], "900 K": [20, 13, -61, -125]}, "seebeck_coefficient_with_scattering_by_density_of_states_microvolt_per_K": {"300 K": [26, 23, -10, -22], "600 K": [31, 29, 6, -37], "900 K": [39, 38, 23, -43]}, "seebeck_coefficient_by_axis_microvolt_per_K": {"a": {"300 K": [37, 8, -80, -64], "600 K": [28, 15, -95, -106], "900 K": [12, 4, -68, -132]}, "c": {"300 K": [11, -46, -105, -46], "600 K": [30, 12, -109, -84], "900 K": [39, 31, -45, -108]}}, "conductivity_over_relaxation_time_1e18_per_ohm_m_s": {"300 K": [2.0, 2.0, 4.5, 30], "600 K": [4.4, 4.3, 5.3, 30], "900 K": [7.8, 7.8, 8.1, 30]}, "conductivity_over_relaxation_time_by_axis_1e18_per_ohm_m_s": {"a": {"300 K": [2.4, 2.3, 4.5, 33], "600 K": [4.7, 4.7, 5.5, 33], "900 K": [8.1, 8.1, 8.4, 32]}, "c": {"300 K": [1.2, 1.3, 4.4, 25], "600 K": [3.8, 3.7, 4.9, 25], "900 K": [7.3, 7.2, 7.4, 24]}}, "undoped_seebeck_coefficient_microvolt_per_K": {"300 K": 36, "600 K": 30, "900 K": 21}, "undoped_seebeck_coefficient_with_scattering_by_density_of_states_microvolt_per_K": {"300 K": 27, "600 K": 32, "900 K": 39}, "undoped_seebeck_coefficient_by_axis_microvolt_per_K": {"a": {"300 K": 41, "600 K": 29, "900 K": 12}, "c": {"300 K": 18, "600 K": 32, "900 K": 40}}, "undoped_conductivity_over_relaxation_time_1e18_per_ohm_m_s": {"300 K": 2.0, "600 K": 4.4, "900 K": 7.8}, "undoped_conductivity_over_relaxation_time_by_axis_1e18_per_ohm_m_s": {"a": {"300 K": 2.4, "600 K": 4.7, "900 K": 8.1}, "c": {"300 K": 1.2, "600 K": 3.8, "900 K": 7.3}}, "undoped_carriers_of_each_sign_per_cm3": {"300 K": 1.2e+19, "600 K": 4.1e+19, "900 K": 9e+19}, "fermi_level_above_the_conduction_band_bottom_eV": {"300 K": [0.02, 0.03, 0.11, 0.31], "600 K": [0.01, 0.02, 0.08, 0.3], "900 K": [0.01, 0.01, 0.05, 0.28]}, "conductivity_mass_in_electron_masses": {"300 K": [0.44, 0.46, 0.64, 0.94], "600 K": [0.66, 0.66, 0.73, 0.94], "900 K": [0.8, 0.8, 0.83, 0.96]}, "seebeck_mass_in_electron_masses": {"300 K": [0.52, 0.54, 0.73, 2.0], "600 K": [0.83, 0.84, 0.96, 1.8], "900 K": [1.2, 1.2, 1.2, 1.7]}, "highest_power_factor_over_relaxation_time_1e10_W_per_m_K2_s": {"300 K": 10, "600 K": 30, "900 K": 47}, "doping_at_that_power_factor_per_cm3": {"300 K": 1e+21, "600 K": 1e+21, "900 K": 1e+21}, "seebeck_coefficient_at_that_power_factor_microvolt_per_K": {"300 K": -59, "600 K": -100, "900 K": -125}, "overlap_of_these_bands_eV": 0.04}, "structure": {"cell": {"a": 6.45, "c": 12.976}, "sites": [["Mg", "4a", 0, 0, 0], ["Hf", "4b", 0, 0, 0.5], ["Pd", "8d", 0.2656, 0.25, 0.125], ["Bi", "8c", 0, 0, 0.2449]], "relaxed_in": "r²SCAN", "starting_structure": "a calculated one from the Open Quantum Materials Database"}, "ground_state": {"method": "r²SCAN", "program": "dft", "energy_above_hull_meV_per_atom": 0, "magnetic_order": "none"}, "notes_on_the_results": {"notes": ["The undoped crystal's own electrons and holes change the coefficient by 10 μV/K or more up to 10¹⁹ per cm³ at 300 K, up to 10²⁰ at 600 K and up to 10²⁰ at 900 K, and the second set's often at heavier doping and lower temperature too. Those values, of which some even have their sign reversed, hang on the overlap, and on giving electrons and holes the same relaxation time. HSE06 gives these bands no gap.", "The bands have an overlap of 0.04 eV, against a gap or overlap of under 0.05 eV without spin–orbit coupling. A narrow gap or an overlap can change much with the method, and these results with it.", "Within 0.3 eV of their bottom, the conduction bands have minima at a point near k = (0.08, 0.07, 0.01) (4 valleys, in one spin–orbit branch), at a point near k = (0, 0, 0.86) (2 valleys, in one spin–orbit branch, 0.25 eV higher) and at the zone-boundary point k = (0, 0, 1) (one valley, 0.27 eV higher). Here k is in the reciprocal axes of the conventional cell. Valleys with a barrier of under 15 meV between them count as one. Where the coupling parts the spins, a valley that is named for a point may lie beside it.", "If the real crystal has a gap, even HSE06 may leave it too narrow or closed, since the structure was relaxed without one, which can move the bonds that set it.", "The undoped values hang on the overlap, and the coefficient above all on the assumption that electrons and holes have the same relaxation time.", "The highest power factor is sought among the dopings of 10¹⁷ to 10²¹ per cm³ that give the coefficient the carriers' own sign, and leave the Fermi level within 0.5 eV of the overlap. At 300, 600 and 900 K it is still rising at one of those limits. At 300 K its coefficient is under 100 μV/K in size, so the carriers' own conduction of heat would leave a poor thermoelectric.", "The remaining notes are on the crystal's structure and ground state.", "The ground state's bands, in r²SCAN, touch or overlap only slightly, and that functional can close a real gap."]}, "run_times": {"this_property": ["r²SCAN+SOC single point with band energies, 4 runs (12 atoms, 75 k-points): from 23 s (bands at 20 k-points) to 71 s (bands at 91 k-points) on 16 vCPUs, summing to 3.0 min.", "BoltzTraP2, band interpolation and Boltzmann transport (12 atoms, 20 bands, 290 irreducible k-points): 11 s on 4 vCPUs (AMD EPYC).", "BoltzTraP2, band interpolation and search for valleys (12 atoms, 20 bands, 290 irreducible k-points): 10 s on 4 vCPUs (AMD EPYC).", "Together these used 50 vCPU-minutes."]}}